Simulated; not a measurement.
{"formula": "MgFe4(PO4)4", "space_group": "P-1", "property": "effective masses", "method": {"name": "r²SCAN+U without spin–orbit coupling or phonons, as the bare bands' conductivity masses, averaged over each edge's carriers at 300 K", "program": "The DFT code and BoltzTraP2 26.3.1"}, "notes": ["A carrier's mass is the harmonic mean over directions.", "The distance to the next band is the least at one k-point, among the states within 0.1 eV of the edge.", "The moments are held in their order, which a real crystal may have lost at 300 K. Another order, even of nearly the same energy, can halve or double a heavy mass.", "Values are capped at 50 mₑ. A heavier mass is only rough, and the interpolation's noise can make it far too light.", "These masses can depend strongly on the U, and with the same U two codes differed by a quarter in one of our tests. Real carriers in such a crystal may hop as small polarons, which are left out.", "Coordinates of k are in the reciprocal axes of the conventional cell.", "The remaining notes are on the crystal's structure and ground state.", "In our tests on oxides, the gap in r²SCAN with a U missed measured ones by 0.5 eV on average, and was about as often too wide as too narrow.", "r²SCAN+U can choose the wrong magnetic order, or give one to a crystal that really has none."], "caution": "Some of these results are doubtful; see the notes after them.", "structure": {"cell": {"a": 5.126, "b": 8.257, "c": 8.671, "alpha": 85.71, "beta": 89.14, "gamma": 77.56}, "sites": [["Mg", "1a", 0, 0, 0], ["Fe", "2i", 0.1239, 0.635, 0.0632], ["Fe", "2i", 0.4448, 0.808, 0.5237], ["P", "2i", 0.1113, 0.1974, 0.6409], ["P", "2i", 0.4046, 0.2396, 0.1197], ["O", "2i", 0.0401, 0.172, 0.8116], ["O", "2i", 0.1409, 0.7447, 0.4564], ["O", "2i", 0.2563, 0.1022, 0.117], ["O", "2i", 0.2408, 0.3996, 0.0265], ["O", "2i", 0.2978, 0.3192, 0.6151], ["O", "2i", 0.2865, 0.0373, 0.5773], ["O", "2i", 0.315, 0.7991, 0.9541], ["O", "2i", 0.4336, 0.2933, 0.2844]], "relaxed_in": "r²SCAN+U (U = 2.5 eV on Fe)", "starting_structure": "a calculated one from the Alexandria database"}, "values": {"electron_mass_mₑ": 28, "electron_masses_by_direction_mₑ": {"along a": 9.4, "along c": "over 50", "normal to the ac plane": "over 50"}, "electron_density_of_states_mass_mₑ": 17, "effective_density_of_conduction_states_at_300_K_per_cm3": 1.8e+21, "conduction_bottom_at": "zone-boundary point k = (0, 0.5, 0)", "distance_to_the_next_conduction_band_of_its_spin_eV": 0.09, "hole_mass_mₑ": "over 50", "hole_masses_by_direction_mₑ": {"along a": "over 50", "along c": "over 50", "normal to the ac plane": "over 50"}, "hole_density_of_states_mass_mₑ": 25, "effective_density_of_valence_states_at_300_K_per_cm3": 3.2e+21, "valence_top_at": "zone-boundary point k = (0.5, 0.5, 0)", "distance_to_the_next_valence_band_of_its_spin_eV": 0.97}, "ground_state": {"method": "r²SCAN+U", "program": "dft", "energy_above_hull_meV_per_atom": 86, "magnetic_order": "antiferromagnetic"}, "notes_on_the_results": {"notes": ["Electrons, whose edge lies at the zone-boundary point k = (0, 0.5, 0): 9.43 mₑ along a, 1800 along c and 83000 normal to the ac plane, with a harmonic mean of 28.1. Their density-of-states mass, with all bands and valleys, is 17.2 mₑ. At the edge's own wavevector, the next band of its spin lies 0.19 eV higher. Among the states within 0.1 eV of the edge, that vertical distance falls to about 0.09 eV.", "Holes, whose edge lies at the zone-boundary point k = (0.5, 0.5, 0): 63 mₑ along a, 890 along c and 4100 normal to the ac plane, with a harmonic mean of 170. Their density-of-states mass, with all bands and valleys, is 25.4 mₑ. At the edge's own wavevector, the next band of its spin lies 1.19 eV lower. Among the states within 0.1 eV of the edge, that vertical distance falls to about 0.97 eV.", "HSE06 puts the conduction bottom at Γ, so the electrons' masses may differ from these.", "HSE06 puts the valence top at zone-boundary point k = (0.5, 0, 0), so the holes' masses may differ from these."], "on_the_method": {"known_error": "We have no test on magnets or on bands as narrow as its electrons' and holes', whose masses depend strongly on the functional and the U, and whose real carriers often hop as small polarons."}}, "run_times": {"this_property": ["r²SCAN+U single point with band energies, 4 runs (25 atoms, 120 k-points, spin-polarised): from 65 s (bands at 40 k-points) to 2.5 min (bands at 320 k-points) on 16 vCPUs (AMD EPYC), summing to 7.4 min.", "BoltzTraP2, band interpolation and Boltzmann transport (25 atoms, 10 bands, 82 irreducible k-points): 6 s on 4 vCPUs (Intel Xeon).", "Together these used 2.0 vCPU-hours."]}}